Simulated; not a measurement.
{"formula": "AgSeS2O8", "space_group": "C2/m", "property": "surface energy and band edges", "of": {"face": "(2 0 -1)", "termination": "half a plane of Ag, with O at 0.66 Å beneath it as cut"}, "method": {"name": "r²SCAN+rVV10 on a slab", "program": "dft"}, "notes": ["The cut leaves half of one plane on each side, and a face that ends in a whole plane can have very different values.", "The cut breaks 7.5 Ag–O (2.49 to 2.51 Å) bonds per nm², for the two new faces together.", "The slab is bare and stoichiometric. A learned potential (PET-OMat) chose its cut and starting positions, from which r²SCAN+rVV10 relaxed it, with its middle held.", "The remaining notes are on the crystal's structure and ground state.", "Where the moments lie on non-metals, the gap in r²SCAN+rVV10 can be far narrower than a hybrid functional's.", "r²SCAN+rVV10 can choose the wrong magnetic order, or give one to a crystal that really has none."], "caution": "Some of these results are doubtful; see the notes after them.", "values": {"surface_energy_J_per_m2": null, "ionisation_energy_eV": null, "electron_affinity_eV": null}, "structure": {"cell": {"a": 8.766, "b": 5.104, "c": 7.324, "beta": 100.25}, "sites": [["Ag", "2a", 0, 0, 0], ["Se", "2c", 0, 0, 0.5], ["S", "4i", 0.3748, 0, 0.263], ["O", "4i", 0.2907, 0, 0.0751], ["O", "4i", 0.2886, 0, 0.4125], ["O", "8j", 0.0148, 0.2608, 0.7162]], "relaxed_in": "r²SCAN+rVV10", "starting_structure": "a calculated one from the Alexandria database", "slab": {"atoms": 120, "thickness_A": 20.2, "surface_cell": {"a": 8.24, "b": 10.21, "gamma": 108.0}}}, "ground_state": {"method": "r²SCAN+rVV10", "program": "dft", "energy_above_hull_meV_per_atom": 111, "magnetic_order": "antiferromagnetic"}, "notes_on_the_results": {"notes": ["More than 3.5 Å below the face, neighbouring atoms move 1.1 Å against each other as the slab relaxes, so it may no longer be a piece of this crystal. So its figures are unreliable, and none is given as a value.", "The remaining notes are on the crystal's structure and ground state.", "The crystal's relaxation moved far from the starting structure.", "The crystal's strongest bonds, judged by their lengths, formed layers before its relaxation, and now form a three-dimensional network."], "on_the_method": {"known_error": "None applies, since it gives no value."}}, "run_times": {"this_property": ["The learned potential PET-OMat, first guess at the structure, which DFT may not use (24 atoms): 8 s on 4 vCPUs (Intel Xeon).", "The learned potential PET-OMat, screening and relaxations of candidate slabs, 4 runs: from 4.5 min (at most 96 atoms, 1 face) to 15 min (at most 96 atoms, 11 faces) on 16 vCPUs (AMD EPYC), summing to 33 min.", "r²SCAN+rVV10 relaxation in a fixed cell, 11 runs (spin-polarised, cell with vacuum): from 3.5 min (96 atoms, 6 k-points, 11 steps) to 22 min (120 atoms, 9 k-points, 27 steps) on 16 vCPUs, summing to 2.0 h.", "r²SCAN+rVV10 single point, 18 runs (spin-polarised): from 13 s (24 atoms, 108 k-points) to 16 min (120 atoms, 42 k-points, cell with vacuum) on 16 vCPUs, summing to 51 min.", "r²SCAN+rVV10 single point with band energies, 7 runs (spin-polarised): from 8 s (24 atoms, 24 k-points, bands at 1 k-point) to 7.7 min (72 atoms, 24 k-points, bands at 29 k-points, cell with vacuum) on 16 vCPUs, summing to 30 min.", "HSE06 single point with band energies (24 atoms, 24 k-points, bands at 2 k-points, spin-polarised): 54 s on 16 vCPUs (AMD EPYC).", "HSE06 single point (96 atoms, 4 k-points, spin-polarised, cell with vacuum): 4.9 min on 16 vCPUs (AMD EPYC).", "Together these used 64 vCPU-hours.", "These runs were for 6 cuts of its faces together."]}}